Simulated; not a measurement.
{"formula": "BiNpTe", "space_group": "P4/nmm", "property": "band gap", "method": {"name": "HSE06, without phonons or spin–orbit coupling", "program": "dft", "known_error": "In our tests HSE06 left no gap in two magnets that are measured to have one of about 1 eV or more."}, "notes": ["The calculation keeps the crystal's symmetry, so it could miss a gap that needs orbitals or charges to order, or atoms to pair.", "The remaining notes are on the crystal's structure and ground state.", "A partly filled 5f shell has several states in r²SCAN, and a calculation can end in one that is up to 0.1 eV per atom above the lowest, with another gap and another ranking of the magnetic orders. In our tests, r²SCAN's volumes for metals with moments on uranium, plutonium or americium ran from 6% too small to 15% too large.", "The ground state's moments on neptunium are the spins alone, without the orbital moments that spin–orbit coupling brings. The real moments on neptunium, and their order, may be quite different, and in many such metals they vanish.", "DFT can miss strong correlation in the 5f bands of neptunium, so the real states at the Fermi level may be quite different.", "r²SCAN+rVV10 can give a metal moments that are too large, or that the real one lacks, and can choose the wrong order."], "caution": "Some of these results are doubtful; see the notes after them.", "values": {"band_gap_eV": 0.0}, "structure": {"origin_choice": 2, "cell": {"a": 4.423, "c": 9.392}, "sites": [["Bi", "2a", 0.75, 0.25, 0], ["Np", "2c", 0.25, 0.25, 0.2841], ["Te", "2c", 0.25, 0.25, 0.6298]], "relaxed_in": "r²SCAN+rVV10", "starting_structure": "a calculated one, made by putting other elements into a structure from the Materials Project or the Crystallography Open Database and relaxing it with the learned potential PET-OMat"}, "ground_state": {"method": "r²SCAN+rVV10", "program": "dft", "energy_above_hull_meV_per_atom": 0, "band_gap_eV": 0.0, "band_gap_with_spin_orbit_eV": 0.0, "magnetic_order": "antiferromagnetic"}, "notes_on_the_results": {"notes": ["The valence and conduction bands overlap, by at least 0.39 eV.", "HSE06's state is the lower of two that were found with the d or f orbitals filled differently, by 3 meV per atom.", "The remaining notes are on the crystal's structure and ground state.", "A distortion to a lower symmetry strains the crystal by up to 0.4% and shifts atoms by up to 0.04 Å, which is averaged out in the structure that is given.", "Spin–orbit coupling takes the ground state's density of states at the Fermi level from 0.08 to 0.02 per eV per atom."]}, "run_times": {"this_property": ["HSE06 single point with band energies, 2 runs (6 atoms, 72 k-points, bands at 10 k-points, spin-polarised): 5.8 to 9.8 min each on 16 vCPUs (Intel Xeon).", "PBEsol+U single point, 5 runs (6 atoms, 18 k-points, spin-polarised): 24 to 98 s each on 4 vCPUs (Intel Xeon), summing to 4.8 min.", "PBEsol+U search for the lowest filling of the orbitals (6 atoms, 18 k-points, spin-polarised, light settings): 69 s on 4 vCPUs (Intel Xeon).", "Together these used 4.6 vCPU-hours."]}}